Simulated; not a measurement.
{"formula": "La3Au3Bi4", "space_group": "I-43d", "property": "point defect", "of": {"defect": "Gd on La's site"}, "method": {"name": "r²SCAN+rVV10 supercell at one k-point, searched from several starting structures in PBEsol, corrected for its size, and set against HSE06's band edges, with the 4f electrons of Gd held in the core, as many as Gd³⁺ has, but put in the valence for a final correction to the energy", "program": "VASP 6.6.1, with our DFT code for the band edges and the permittivity, and pydefect 0.10.1 for the correction", "known_error": "This sort of defect wasn't checked systematically, but donors' levels deeper than 0.1 eV were 0.4 eV from measured ones on average, and anion vacancies' 0.6 eV; any level at which the 4f shell of Gd gains or loses an electron is missing, and so is any charge that needs one; formation energies were 0.5 eV off for Schottky and Frenkel pairs, nearly all in halides, and a like calculation of neutral oxygen vacancies was 0.8 eV off. The correction for Gd's 4f electrons hasn't been checked against measurement."}, "notes": ["Charges from +2 to −2 were calculated, in a supercell of 60 atoms whose images lie 10.3 Å apart. There, at one mean-value k-point, away from Γ, VASP relaxed 15 defect structures with PBEsol, and then, with r²SCAN+rVV10, the best at each charge that the defect held. A relaxation stops, often at its first step in the second functional, once it is predicted to gain under 4 meV more in the first or 8 meV in the second, and that gain is counted. One that runs out of steps may have up to 50 meV left. The size correction (after Kumagai and Oba) uses a static permittivity of 34.", "An electron that might trap itself beside it wasn't sought. Only the nearest neighbours are listed, so longer bonds may be left out.", "The remaining notes are on the crystal's structure and ground state.", "The ground state's band edges weren't searched for again with spin–orbit coupling, so its gap with that may be too wide. The ground state's two gaps alone don't show whether spin–orbit coupling has inverted the bands.", "Without spin–orbit coupling, the gap in r²SCAN+rVV10 of a compound of Pb, Bi or Po can be far wider than the real one, as it is in PbTe and Bi₂Te₃.", "With spin–orbit coupling a gap in r²SCAN+rVV10 is usually too narrow, unless the bands are inverted, so it needn't be nearer the real one than the gap without."], "structure": {"cell": {"a": 10.334}, "sites": [["La", "12a", 0.375, 0, 0.25], ["Au", "12b", 0.875, 0, 0.25], ["Bi", "16c", 0.0874, 0.0874, 0.0874]], "relaxed_in": "r²SCAN+rVV10", "starting_structure": "a calculated one from the Materials Project"}, "values": {"host_band_gap_eV": 0.77, "stable_charges": [0], "transition_levels": [], "formation_energy_with_fermi_level_at_valence_band_top_eV": {"0": 0.05}, "formation_energy_with_fermi_level_in_mid_gap_eV": 0.05, "growth_for_these_energies": {"favours_the_defect": "most", "chemical_potentials_from_elements_at_0_K_eV": {"Gd": -2.0, "La": -2.6}, "in_equilibrium_with": ["solid Gd₃Au₃Bi₄ (structure by analogy)"]}}, "ground_state": {"method": "r²SCAN+rVV10", "program": "our DFT code", "energy_above_hull_meV_per_atom": 0, "magnetic_order": "none"}, "notes_on_the_results": {"notes": ["Aligned by the mean electrostatic potential, HSE06's valence-band top lies 0.11 eV below r²SCAN+rVV10's, and its conduction-band bottom 0.09 eV above r²SCAN+rVV10's, whose gap is 0.58 eV with the supercell's settings. These values leave out spin–orbit coupling, which narrows the ground state's gap by 0.20 eV. Unless it is said below, a deep level stays put while those edges move, so its depth changes by that edge's shift.", "The defect is neutral at every Fermi level, with no level in the gap.", "At a charge of 0, it has 4 Au at 3.07 to 3.10 Å and 8 Bi at 3.47 to 3.64 Å, where La had 4 Au at 3.16 Å and 8 Bi at 3.53 to 3.62 Å.", "The 4f electrons of Gd are held in the core, so any band edge, level or trapping that they would bring is left out. But the competing phases have those electrons in the valence. So VASP repeated the finished supercell that way at a charge of 0, with the atoms held and seven more unpaired electrons, and likewise the ferromagnetic metal. That moved the formation energy by +0.15 eV at 0, which the energies here include. Much of the conduction-band bottom lies on La, whose 4f levels r²SCAN+rVV10 misplaces, so the defect's levels are less sure than usual."]}, "run_times": {"this_property": ["Our DFT code, r²SCAN single point, 2 runs (20 atoms): 20 s (3×3×3 k-mesh) and 44 s (5×5×5 k-mesh) on 4 vCPUs (AMD EPYC).", "Our DFT code, r²SCAN single point with band energies, 2 runs (20 atoms, 4×4×4 k-mesh): 18 s (bands at 20 k-points) and 32 s (bands at 28 k-points) on 16 vCPUs (AMD EPYC).", "Our DFT code, r²SCAN single point with band energies (20 atoms, 4×4×4 k-mesh, bands at 12 k-points): 56 s on 4 vCPUs (AMD EPYC).", "Our DFT code, HSE06 single point with band energies (20 atoms, 3×3×3 k-mesh, bands at 3 k-points): 4.8 min on 16 vCPUs (AMD EPYC).", "Our DFT code, r²SCAN single point with band energies (20 atoms, 32 k-points, bands at 4 k-points): 32 s on 4 vCPUs (AMD EPYC).", "Our DFT code, r²SCAN DFPT Γ-point phonons, permittivity and Born charges with their ground state (20 atoms, 5×5×5 k-mesh, further k-points of its own for the field's response): 5.3 min on 16 vCPUs (AMD EPYC).", "pydefect, finite-size charge corrections, 12 runs: 2 to 3 s each on 4 vCPUs (AMD EPYC), summing to 28 s.", "Its runs, timed or not, include those on the perfect crystal, and any on an element, but not those behind its hull of competing phases."]}}